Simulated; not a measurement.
{"formula": "Sc3Pt2Ga", "space_group": "P4/mmm", "property": "relaxed structure and formation energy", "method": {"name": "r²SCAN", "program": "our DFT code", "known_error": "On alloys and other crystals with few anions or none in our tests, it missed measured formation enthalpies by 0.05 eV per atom and volumes by 1.5% on average. Its competing phases and elements may have used any of our builds. Put on one zero, their energies agreed within 0.13 meV per atom in nine of ten, but about one magnetic run in fifty ended in another state."}, "notes": ["The values with spin–orbit coupling rest on a further run, with no atom moved. All the others leave it out. In our tests on six compounds, our DFT code and VASP differed by 0.01 eV per atom on average in the coupling's effect on the formation energy.", "The hull is built from a list of measured and predicted phases of these elements, in the same method. Most of those were relaxed by a learned potential and then loosely by DFT, which in a few left the potential's cell as it was.", "In our tests the cohesive energies of 22 transition metals missed by 0.4 eV per atom on average, and a compound carries its elements' errors in proportion.", "The states at the Fermi level are averaged over about 0.1 eV.", "A label such as Sc1 counts that element's sites, in the structure's order.", "The formation energy is relative to hcp Sc (ferromagnetic in r²SCAN, unlike the real metal; the moments lower that metal by about 40 meV per Sc atom), fcc Pt and α-Ga.", "Our list of phases has no other structure of this formula, so none was compared."], "structure": {"cell": {"a": 3.359, "c": 9.569}, "sites": [["Sc", "1a", 0, 0, 0], ["Sc", "2g", 0, 0, 0.3273], ["Pt", "2h", 0.5, 0.5, 0.1679], ["Ga", "1d", 0.5, 0.5, 0.5]], "relaxed_in": "r²SCAN", "before_relaxation": {"source": "a calculated one from the Alexandria database", "space_group": "P4/mmm", "cell": {"a": 3.386, "c": 9.552}, "sites": [["Sc", "1a", 0, 0, 0], ["Sc", "2g", 0, 0, 0.3279], ["Pt", "2h", 0.5, 0.5, 0.1682], ["Ga", "1d", 0.5, 0.5, 0.5]]}}, "values": {"formation_energy_eV_per_atom": -1.096, "energy_above_hull_meV_per_atom": 35, "cohesive_energy_eV_per_atom": 5.48, "band_gap_eV": 0.0, "states_at_fermi_level_per_eV_per_atom": 0.46, "unenhanced_sommerfeld_coefficient_mJ_per_K2_per_mol_of_atoms": 1.07, "density_g_per_cm3": 9.15, "volume_Å3_per_atom": 18.0, "magnetic_order": "none", "formation_energy_with_spin_orbit_eV_per_atom": -1.08, "band_gap_with_spin_orbit_eV": 0.0, "states_at_fermi_level_with_spin_orbit_per_eV_per_atom": 0.46, "dimensions_of_bonding": 3, "is_polar": false, "nearest_neighbours_Å": {"Sc–Pt": 2.82, "Sc–Ga": 2.89}, "neighbours": {"Sc1": "8 Pt at 2.87 Å and 6 Sc (2 at 3.13 and 4 at 3.36 Å)", "Sc2": "4 Pt at 2.82 Å, 4 Ga at 2.89 Å and 6 Sc (1 at 3.13, 1 at 3.30 and 4 at 3.36 Å)", "Pt": "8 Sc (4 at 2.82 and 4 at 2.87 Å), 1 Ga at 3.18 Å and 1 Pt at 3.21 Å", "Ga": "8 Sc at 2.89 Å and 2 Pt at 3.18 Å"}, "shortest_distances_of_other_pairs_Å": {"Ga–Ga": 3.36}, "lowest_mixture_of_other_formulas": [{"formula": "Sc2PtGa", "space_group": "P2_1/m", "share_of_atoms": 0.667, "formation_energy_eV_per_atom": -1.037, "structure_is_by_analogy": true}, {"formula": "ScPt", "space_group": "Cmcm", "share_of_atoms": 0.333, "formation_energy_eV_per_atom": -1.32, "structure_is_from": "OQMD"}], "energy_above_that_mixture_meV_per_atom": 35}, "notes_on_the_results": {"notes": ["DFT reaches this structure both by itself and after a learned potential has taken the relaxation's first steps. No distortion of lower symmetry was looked for, except any that an order of spins or orbitals brings, so the crystal may be unstable against one.", "The ScPt in the mixture lies 15 meV per atom below a measured form, which is in space group Pm-3m (COD 1523662).", "No lower state came from starting with parallel spins."]}, "run_times": {"relaxation_and_ground_state": ["The learned potential PET-MAD, first guess at the structure, which DFT may not use (6 atoms): 12 s on 4 vCPUs (AMD EPYC).", "Our DFT code, r²SCAN single point, 6 runs (6 atoms): from 6 s (288 k-points, light settings) to 14 s (100 k-points, spin-polarised) on 4 vCPUs (Intel Xeon), summing to 61 s.", "Our DFT code, r²SCAN relaxation, 2 runs (6 atoms): 11 s (128 k-points, 4 steps) and 27 s (384 k-points, 9 steps) on 4 vCPUs (Intel Xeon).", "Our DFT code, r²SCAN relaxation (6 atoms, 864 k-points, 4 steps): 9 s on 16 vCPUs (Intel Xeon).", "Our DFT code, r²SCAN single point with band energies (6 atoms, 384 k-points, bands at 205 k-points): 12 s on 4 vCPUs (Intel Xeon).", "Our DFT code, r²SCAN single point with density of states (6 atoms, 243 k-points, 1,944-point k-mesh for the density of states): 9 s on 4 vCPUs (Intel Xeon).", "Our DFT code, r²SCAN+SOC single point with density of states (6 atoms, 243 k-points, 1,944-point k-mesh for the density of states): 19 s on 16 vCPUs (Intel Xeon).", "Together these used 16 vCPU-minutes."]}}